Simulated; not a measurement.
{"fragment": "Al(CH2CHCH2)(C2H5)2", "formula": "AlC7H15", "face": "RhAl(110)", "about": "Part of a network of reactions for the thermal atomic layer deposition of RhAl on itself. The slab was cut from the crystal at rev-vdW-DF2's lattice (a = 2.990 Å), and is 6.4 Å thick, with its lowest 50% of atoms held and Al and Rh outermost. In rev-vdW-DF2 it had the lowest surface energy of 8 endings of 5 low-index faces that aren't polar, each in its smallest cell, at chemical potentials midway between those of the film's equilibria with its two neighbouring solids. In rev-vdW-DF2's tests of this slab with Cl, CO and an adatom, a finer k-mesh than the energies' moved an energy of adsorption by up to 0.04 eV (2.3%), a wider cell (where the site was the same) by 0.009 eV (0.5%), and more held layers by 0.06 eV (3.7%), where the percentages are of those energies' mean size.", "method": "Plane-wave PAW DFT. rev-vdW-DF2 made the structures and vibrations, from starts that learned potentials proposed, and r²SCAN+rVV10, optB88-vdW and RPBE are single points on those structures. optB88-vdW is close kin to rev-vdW-DF2, so their agreement shows little, and RPBE has no dispersion, so it binds large fragments too weakly. A star marks what is adsorbed. Each fragment is alone in its cell on a clean face, where a film that grows is crowded and rough. Energies are electronic, with no zero-point energy unless they say so. The slab is Al32Rh32, with its lowest 32 atoms held, in a cell of 1.01 nm² by 25 Å, with a dipole correction. Its k-mesh is 2×2 shifted for structures and 3×3 for energies, which are extrapolated from a Gaussian smearing of 0.2 eV. Each energy had a search for lower electronic states. rev-vdW-DF2's also tested for a magnet, and the other methods have spin only where it found one. Free molecules and solids were relaxed in rev-vdW-DF2 too, in cells and meshes of their own, and each method has one cutoff for them and the slab. Atoms count as bonded within 1.22 times the sum of their covalent radii plus 0.1 Å, and hollows of different stacking aren't told apart. Wavenumbers are with the slab held still, so by the reduced mass the stretch of a bond to one of its atoms is too low, by up to about half where that atom is much the lighter.", "search": "The learned potential PET-MAD relaxed 112 starts, which were made by docking it at random sites. It then tried 96 changes to the lowest. Another learned potential relaxed 144 more starts. DFT relaxed 5 of the proposed structures.", "known_errors": ["Against 9 binding energies of H, O and small molecules on Ru, Rh and Ir, derived from measurements, the mean absolute error was 0.33 eV (29% of the mean size) in rev-vdW-DF2, 0.49 (43%) in r²SCAN+rVV10, 0.33 (29%) in optB88-vdW and 0.29 (25%) in RPBE. In rev-vdW-DF2, all of them were too strong. RPBE's error is mostly that of NH₃ and two alkanes, which it binds too weakly or not at all. In rev-vdW-DF2, 7 differences between them of over 0.2 eV (0.61 on average) were 25% off, and 100% had the right sign. So rev-vdW-DF2 missed our pass mark (0.2 eV and 25%, with differences under 50% off and 85% right in sign). Trends between faces are barely tested. No measured case had a halogen, a precursor or a large ligand, or was on Mo or a compound.", "In all 26 whole reactions that were checked against tabulated enthalpies (of metal halides, carbonyls and RuO₄), all four methods put the way from the gaseous precursor to the film too far uphill, by a mean 1.6 to 1.9 eV a molecule (47% to 57% of the mean size). Their spread doesn't show this error, and how it's shared among the steps is unknown.", "A random 75 early fragments were searched again, about three times as hard and from another seed. In rev-vdW-DF2 that found a state over 0.1 eV lower (3% of a mean formation energy) in 6 of them, by at most 0.8 eV. The larger ones among them had had about 50 to 65 starts on PET-MAD, where later ones have 112."], "first_starts_that_became_something_else_on_PET-MAD": {"Al(C2H5)2* + CH2CHCH2*": 10, "Al(CH2CHCH2)(C2H5)* + C2H5*": 3}, "adsorption_energy_eV": {"reaction": "Al(CH2CHCH2)(C2H5)2(g) → Al(CH2CHCH2)(C2H5)2*", "rev-vdW-DF2": -2.36, "r²SCAN+rVV10": -2.68, "optB88-vdW": -2.25, "RPBE": -0.56, "range": "2.12 eV, 108% of their mean size (0.43 eV without RPBE)", "signs": "agree"}, "formation_energy_eV": {"reaction": "Al(solid) + 7 CH4(g) → Al(CH2CHCH2)(C2H5)2* + 6.5 H2(g)", "rev-vdW-DF2": 3.79, "r²SCAN+rVV10": 4.11, "optB88-vdW": 3.69, "RPBE": 6.38, "range": "2.69 eV, 60% of their mean size (0.42 eV without RPBE)", "signs": "agree"}, "desorption": {"about": "Whole, by detailed balance with an ideal gas, assuming that every collision sticks with no barrier, on 15 sites a nm². It may react sooner. The adsorbate's atoms vibrate harmonically on a rigid slab, with imaginary modes and those under 50 cm⁻¹ raised to that, which understates the entropy of what is loosely bound.", "°C": [200, 300, 400], "rev-vdW-DF2_zero_point_change_on_adsorbing_eV": 0.0, "free_energy_of_adsorption_at_10_Pa_eV": {"rev-vdW-DF2": [-0.83, -0.51, -0.19], "r²SCAN+rVV10": [-1.15, -0.83, -0.51], "optB88-vdW": [-0.71, -0.39, -0.08]}, "log10_rate_constant_per_s": {"rev-vdW-DF2": [-4.9, -0.6, 2.3], "r²SCAN+rVV10": [-8.3, -3.5, -0.1], "optB88-vdW": [-3.7, 0.4, 3.2], "range": [4.6, 3.9, 3.3]}, "unbound_at_this_structure_or_too_weakly_bound_for_a_rate_in": ["RPBE"]}, "in_rev-vdW-DF2": {"bonded": "Al to 1 Al and 2 Rh; C to 1 Rh (×3); C to 1 Al", "bonds_to_the_slab_Å": {"Al1–Rh(s)": [2.56, 2.59], "Al1–Al(s)": [2.63], "C2–Rh(s)": [2.29], "C16–Al(s)": [2.47], "C19–Rh(s)": [2.29], "C21–Rh(s)": [2.22]}, "own_bonds_Å": {"Al1–C2": 2.29, "C2–C5": 1.53, "Al1–C9": 1.99, "C9–C12": 1.54, "Al1–C16": 2.14, "C16–C19": 1.5, "C19–C21": 1.41}, "bader_charge_e": 0.07, "bader_charges_e": {"Al1": 2.08, "C2": -0.39, "C5": 0.02, "C9": -0.63, "C12": 0.03, "C16": -0.69, "C19": -0.1, "C21": -0.13}, "work_function_eV": {"clean": 5.05, "with_it": 4.32}, "d_band_centre_of_the_bonded_atoms_when_clean_eV": -1.61, "largest_move_of_a_slab_atom_Å": 0.23, "wavenumbers_cm-1": "52 66 91 100 113 122 140 154 172 195 210 222 231 259 276 283 298 340 367 415 502 548 572 595 627 753 887 892 902 926 936 943 958 980 986 1007 1042 1155 1159 1163 1181 1201 1213 1328 1361 1368 1374 1391 1415 1418 1434 1440 1447 1451 2805 2837 2894 2900 2912 2912 2916 2941 2952 2962 2965 2973 2985 2997 3079", "poses_and_their_eV_above_it_on_the_structures_mesh": [["Al to 1 Al and 2 Rh; C to 1 Rh (×3); C to 1 Al", 0.0], ["Al to 1 Al and 2 Rh; C to 1 Rh (×3); C to 1 Al", 0.05], ["Al to 2 Al and 2 Rh; C to 1 Rh (×2)", 0.06], ["Al to 1 Al and 2 Rh; C to 1 Rh (×2)", 0.18]], "structure_Å": "Al1 0.00 0.00 1.97; C2 0.75 2.14 2.27; H3 1.15 1.38 2.98; H4 1.64 2.78 2.16; C5 -0.35 2.94 2.97; H6 -0.45 3.95 2.54; H7 -0.11 3.07 4.04; H8 -1.35 2.48 2.91; C9 -1.16 -0.27 3.57; H10 -2.12 0.26 3.41; H11 -0.68 0.22 4.43; C12 -1.42 -1.75 3.88; H13 -1.95 -2.25 3.05; H14 -2.04 -1.88 4.78; H15 -0.49 -2.31 4.04; C16 1.85 -0.99 2.41; H17 1.66 -0.77 3.49; H18 1.83 -2.09 2.33; C19 3.22 -0.46 2.09; H20 3.35 0.61 2.31; C21 4.40 -1.23 2.13; H22 5.33 -0.74 2.44; H23 4.32 -2.28 2.44; Al(s) 1.45 -0.91 -0.03; Rh(s) -1.15 -0.84 -0.15; Rh(s) 0.57 1.64 0.04; Rh(s) 4.01 -0.86 -0.02"}, "run_times": ["a search for a fragment's poses with the learned potential PET-MAD (87 atoms): 840 s on 16 vCPUs (AMD EPYC).", "relaxations with a learned potential, and not DFT (87 atoms): 45 s on one shared H100.", "rev-vdW-DF2 relaxation of a slab, 6 runs (64 to 87 atoms): 21 to 237 s each on 16 vCPUs (AMD EPYC, Intel Xeon).", "rev-vdW-DF2 single point on a slab, with a search for lower electronic states, 3 runs (64 to 87 atoms): 12 to 288 s each on 16 vCPUs (AMD EPYC, Intel Xeon).", "r²SCAN+rVV10 single point on a slab, with a search for lower electronic states, 2 runs (64 to 87 atoms): 72 to 116 s each on 16 vCPUs (AMD EPYC).", "optB88-vdW single point on a slab, with a search for lower electronic states, 2 runs (64 to 87 atoms): 21 to 51 s each on 16 vCPUs (AMD EPYC).", "RPBE single point on a slab, with a search for lower electronic states, 2 runs (64 to 87 atoms): 18 to 32 s each on 16 vCPUs (AMD EPYC).", "rev-vdW-DF2 force constants of an adsorbate by finite differences in the DFT code, 4 runs (87 atoms): 287 to 1,130 s each on 16 vCPUs (AMD EPYC, Intel Xeon)."]}